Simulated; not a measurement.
{"series": "Responses to fields and strains: Hf0.5Zr0.5O2 with 1 X on cation sites and 1 H on anion sites, in a cell of 32 formula units, stress-free", "what_changes": "the element X", "about": "These values are gathered from the members' own records, and the series may have further members that aren't given here. A pair of members is compared in the methods that have both. The methods disagree on it if two put it in opposite orders, each by more than any stated margin, and it's otherwise too close to tell if one is within that margin. Signs are counted likewise. A percentage is null where the mean size is within the margin. Agreement between methods doesn't show that they're right.", "quantities": [{"quantity": "the polar phase's mean static permittivity", "methods_and_checks": ["DFT, for one domain at 0 K, from structures that the learned potential PET-MAD proposed. Each functional has its own relaxations. Against measurements, the static permittivity of stress-free cells in r²SCAN+rVV10 had errors of −31 to +145% (8 values) in HfO2 and its alloys and −11 to +27% (6 values) in ZrO2 and its alloys."], "members": [{"member": "Al", "r²SCAN+rVV10": 22.8, "r²SCAN": 23.6, "PBEsol": 24.1, "LDA": 22.6, "HSE06": 22.7}, {"member": "Sc", "r²SCAN+rVV10": 22.7, "r²SCAN": 23.5, "PBEsol": 24.0, "LDA": 22.6, "HSE06": 22.5}, {"member": "Y", "r²SCAN+rVV10": 22.9, "r²SCAN": 23.6, "PBEsol": 24.2, "LDA": 22.7, "HSE06": 22.7}, {"member": "La", "r²SCAN+rVV10": 23.1, "r²SCAN": 23.9, "PBEsol": 24.5, "LDA": 23.0, "HSE06": 23.0}], "agreement": {"margin": 0.2, "all methods": {"on_each_member's_sign": {"agree": 4, "disagree": 0}, "on_each_pair's_order": {"agree": 2, "disagree": 0, "too_close_to_tell": 4}}, "r²SCAN against r²SCAN+rVV10": {"on_each_member's_sign": {"agree": 4, "disagree": 0}, "on_each_pair's_order": {"agree": 2, "disagree": 0, "too_close_to_tell": 4}, "mean_difference": 0.775, "mean_absolute_difference_as_percent_of_the_mean_size": 3.4, "mean_absolute_difference_in_changes_between_members_as_percent_of_their_mean_size": 23.1}, "PBEsol against r²SCAN+rVV10": {"on_each_member's_sign": {"agree": 4, "disagree": 0}, "on_each_pair's_order": {"agree": 2, "disagree": 0, "too_close_to_tell": 4}, "mean_difference": 1.33, "mean_absolute_difference_as_percent_of_the_mean_size": 5.8, "mean_absolute_difference_in_changes_between_members_as_percent_of_their_mean_size": 23.1}, "LDA against r²SCAN+rVV10": {"on_each_member's_sign": {"agree": 4, "disagree": 0}, "on_each_pair's_order": {"agree": 2, "disagree": 0, "too_close_to_tell": 4}, "mean_difference": -0.15, "mean_absolute_difference_as_percent_of_the_mean_size": 0.7, "mean_absolute_difference_in_changes_between_members_as_percent_of_their_mean_size": 30.8}, "HSE06 against r²SCAN+rVV10": {"on_each_member's_sign": {"agree": 4, "disagree": 0}, "on_each_pair's_order": {"agree": 2, "disagree": 0, "too_close_to_tell": 4}, "mean_difference": -0.15, "mean_absolute_difference_as_percent_of_the_mean_size": 0.7, "mean_absolute_difference_in_changes_between_members_as_percent_of_their_mean_size": 30.8}}}, {"quantity": "the polar phase's e33, in C/m²", "methods_and_checks": ["DFT, for one domain at 0 K, from structures that the learned potential PET-MAD proposed. Each functional has its own relaxations. Signs are for an axis along the polarisation, as counted from the fluorite structure. This quantity wasn't checked against measurements in HfO2 or ZrO2."], "members": [{"member": "Al", "r²SCAN+rVV10": -1.65, "r²SCAN": -1.51, "PBEsol": -1.58, "LDA": -1.75, "HSE06": -1.49}, {"member": "Sc", "r²SCAN+rVV10": -1.43, "r²SCAN": -1.28, "PBEsol": -1.36, "LDA": -1.54, "HSE06": -1.26}, {"member": "Y", "r²SCAN+rVV10": -1.49, "r²SCAN": -1.33, "PBEsol": -1.41, "LDA": -1.59, "HSE06": -1.29}, {"member": "La", "r²SCAN+rVV10": -1.55, "r²SCAN": -1.39, "PBEsol": -1.46, "LDA": -1.64, "HSE06": -1.35}], "agreement": {"margin": 0.015, "all methods": {"on_each_member's_sign": {"agree": 4, "disagree": 0}, "on_each_pair's_order": {"agree": 6, "disagree": 0}}, "r²SCAN against r²SCAN+rVV10": {"on_each_member's_sign": {"agree": 4, "disagree": 0}, "on_each_pair's_order": {"agree": 6, "disagree": 0}, "mean_difference": 0.152, "mean_absolute_difference_as_percent_of_the_mean_size": 10.0, "mean_absolute_difference_in_changes_between_members_as_percent_of_their_mean_size": 9.7}, "PBEsol against r²SCAN+rVV10": {"on_each_member's_sign": {"agree": 4, "disagree": 0}, "on_each_pair's_order": {"agree": 6, "disagree": 0}, "mean_difference": 0.0775, "mean_absolute_difference_as_percent_of_the_mean_size": 5.1, "mean_absolute_difference_in_changes_between_members_as_percent_of_their_mean_size": 9.7}, "LDA against r²SCAN+rVV10": {"on_each_member's_sign": {"agree": 4, "disagree": 0}, "on_each_pair's_order": {"agree": 6, "disagree": 0}, "mean_difference": -0.1, "mean_absolute_difference_as_percent_of_the_mean_size": 6.5, "mean_absolute_difference_in_changes_between_members_as_percent_of_their_mean_size": 8.3}, "HSE06 against r²SCAN+rVV10": {"on_each_member's_sign": {"agree": 4, "disagree": 0}, "on_each_pair's_order": {"agree": 6, "disagree": 0}, "mean_difference": 0.182, "mean_absolute_difference_as_percent_of_the_mean_size": 11.9, "mean_absolute_difference_in_changes_between_members_as_percent_of_their_mean_size": 20.8}}}, {"quantity": "the polar phase's d33 with its plane clamped, in pm/V", "methods_and_checks": ["DFT, for one domain at 0 K, from structures that the learned potential PET-MAD proposed. Each functional has its own relaxations. Signs are for an axis along the polarisation, as counted from the fluorite structure. This quantity wasn't checked against measurements in HfO2 or ZrO2."], "members": [{"member": "Al", "r²SCAN+rVV10": -4.34, "r²SCAN": -3.93, "PBEsol": -4.32, "LDA": -4.65, "HSE06": -3.79}, {"member": "Sc", "r²SCAN+rVV10": -3.69, "r²SCAN": -3.28, "PBEsol": -3.64, "LDA": -3.99, "HSE06": -3.12}, {"member": "Y", "r²SCAN+rVV10": -3.88, "r²SCAN": -3.44, "PBEsol": -3.8, "LDA": -4.16, "HSE06": -3.22}, {"member": "La", "r²SCAN+rVV10": -4.13, "r²SCAN": -3.69, "PBEsol": -4.02, "LDA": -4.39, "HSE06": -3.47}], "agreement": {"margin": 0.05, "all methods": {"on_each_member's_sign": {"agree": 4, "disagree": 0}, "on_each_pair's_order": {"agree": 6, "disagree": 0}}, "r²SCAN against r²SCAN+rVV10": {"on_each_member's_sign": {"agree": 4, "disagree": 0}, "on_each_pair's_order": {"agree": 6, "disagree": 0}, "mean_difference": 0.425, "mean_absolute_difference_as_percent_of_the_mean_size": 10.6, "mean_absolute_difference_in_changes_between_members_as_percent_of_their_mean_size": 5.5}, "PBEsol against r²SCAN+rVV10": {"on_each_member's_sign": {"agree": 4, "disagree": 0}, "on_each_pair's_order": {"agree": 6, "disagree": 0}, "mean_difference": 0.065, "mean_absolute_difference_as_percent_of_the_mean_size": 1.6, "mean_absolute_difference_in_changes_between_members_as_percent_of_their_mean_size": 13.6}, "LDA against r²SCAN+rVV10": {"on_each_member's_sign": {"agree": 4, "disagree": 0}, "on_each_pair's_order": {"agree": 6, "disagree": 0}, "mean_difference": -0.288, "mean_absolute_difference_as_percent_of_the_mean_size": 7.2, "mean_absolute_difference_in_changes_between_members_as_percent_of_their_mean_size": 7.7}, "HSE06 against r²SCAN+rVV10": {"on_each_member's_sign": {"agree": 4, "disagree": 0}, "on_each_pair's_order": {"agree": 6, "disagree": 0}, "mean_difference": 0.61, "mean_absolute_difference_as_percent_of_the_mean_size": 15.2, "mean_absolute_difference_in_changes_between_members_as_percent_of_their_mean_size": 19.1}}}, {"quantity": "the tetragonal phase's mean static permittivity", "methods_and_checks": ["DFT, for one domain at 0 K, from structures that the learned potential PET-MAD proposed. Each functional has its own relaxations. Against measurements, the static permittivity of stress-free cells in r²SCAN+rVV10 had errors of −31 to +145% (8 values) in HfO2 and its alloys and −11 to +27% (6 values) in ZrO2 and its alloys."], "members": [{"member": "Al", "note": "In HSE06 the tetragonal cell has distorted with the cell's own period, and only 48% of the Hf and Zr that could have eight bonds keep them. That can halve its permittivity. The other methods are in a less distorted form. In r²SCAN+rVV10 the tetragonal cell would deform if it were wholly free, so its permittivity is only that of a held cell. The other methods weren't tested for that.", "PBEsol": 54.5, "LDA": 40.8, "HSE06": 30.0}, {"member": "Sc", "r²SCAN+rVV10": 57.2, "r²SCAN": 73.4, "PBEsol": 60.7, "LDA": 44.8, "HSE06": 60.6}, {"member": "Y", "r²SCAN+rVV10": 60.1, "r²SCAN": 81.4, "PBEsol": 63.5, "LDA": 45.6, "HSE06": 64.7}, {"member": "La", "r²SCAN+rVV10": 57.2, "r²SCAN": 72.7, "PBEsol": 62.6, "LDA": 54.5, "HSE06": 62.5}]}, {"quantity": "the monoclinic phase's mean static permittivity", "methods_and_checks": ["DFT, for one domain at 0 K, from structures that the learned potential PET-MAD proposed. Each functional has its own relaxations. Against measurements, the static permittivity of stress-free cells in r²SCAN+rVV10 had errors of −31 to +145% (8 values) in HfO2 and its alloys and −11 to +27% (6 values) in ZrO2 and its alloys."], "members": [{"member": "Al", "r²SCAN+rVV10": 18.1, "r²SCAN": 18.4, "PBEsol": 19.0, "LDA": 18.1, "HSE06": 17.7}, {"member": "Sc", "r²SCAN+rVV10": 18.3, "r²SCAN": 18.6, "PBEsol": 19.2, "LDA": 18.2, "HSE06": 17.9}, {"member": "Y", "r²SCAN+rVV10": 18.3, "r²SCAN": 18.6, "PBEsol": 19.2, "LDA": 18.2, "HSE06": 17.9}, {"member": "La", "r²SCAN+rVV10": 18.9, "r²SCAN": 19.3, "PBEsol": 19.8, "LDA": 18.8, "HSE06": 18.5}], "agreement": {"margin": 0.2, "all methods": {"on_each_member's_sign": {"agree": 4, "disagree": 0}, "on_each_pair's_order": {"agree": 3, "disagree": 0, "too_close_to_tell": 3}}, "r²SCAN against r²SCAN+rVV10": {"on_each_member's_sign": {"agree": 4, "disagree": 0}, "on_each_pair's_order": {"agree": 3, "disagree": 0, "too_close_to_tell": 3}, "mean_difference": 0.325, "mean_absolute_difference_as_percent_of_the_mean_size": 1.8, "mean_absolute_difference_in_changes_between_members_as_percent_of_their_mean_size": 12.5}, "PBEsol against r²SCAN+rVV10": {"on_each_member's_sign": {"agree": 4, "disagree": 0}, "on_each_pair's_order": {"agree": 3, "disagree": 0, "too_close_to_tell": 3}, "mean_difference": 0.9, "mean_absolute_difference_as_percent_of_the_mean_size": 4.9, "mean_absolute_difference_in_changes_between_members_as_percent_of_their_mean_size": 0.0}, "LDA against r²SCAN+rVV10": {"on_each_member's_sign": {"agree": 4, "disagree": 0}, "on_each_pair's_order": {"agree": 3, "disagree": 0, "too_close_to_tell": 3}, "mean_difference": -0.075, "mean_absolute_difference_as_percent_of_the_mean_size": 0.4, "mean_absolute_difference_in_changes_between_members_as_percent_of_their_mean_size": 12.5}, "HSE06 against r²SCAN+rVV10": {"on_each_member's_sign": {"agree": 4, "disagree": 0}, "on_each_pair's_order": {"agree": 3, "disagree": 0, "too_close_to_tell": 3}, "mean_difference": -0.4, "mean_absolute_difference_as_percent_of_the_mean_size": 2.2, "mean_absolute_difference_in_changes_between_members_as_percent_of_their_mean_size": 0.0}}}]}